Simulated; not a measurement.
{"formula": "C4H20FO4P", "space_group": "I4_1/a", "property": "orbital make-up of the electronic states", "method": {"name": "r²SCAN+rVV10, with Löwdin's projections of the states", "program": "our DFT code", "known_error": "In our tests on 61 crystals, our DFT code and VASP agreed within 0.05 eV on a centre and 1 point on a share nine times in ten, but another choice of orbitals often changes a share by 10 to 60% of itself, and typically moves a centre by 0.1 eV, or by 0.3 for an early metal's d and 0.7 for a metal's p."}, "notes": ["Our DFT code projects the states on free atoms' orbitals, made orthogonal by Löwdin's method, and our own script averages over energy, so counts and shares are approximate.", "A shell's centre is the mean energy of the middle 80% of its filled states, over all its element's atoms, and its marks are the means around their 10% and 90% points. Its count includes its share of the bonds, so a formally empty shell has one too.", "Energies are from the valence-band top, and states are counted down to −12 eV. A shell may have gaps between its marks, so its centre is a mean and needn't be a level. Weight in a distant band can pull a mark far out, and the centre too.", "The shares of the highest filled and the lowest empty state are means over any states that are degenerate with them. Those within 0.3 eV can differ, since a flatter band nearby can outweigh that state.", "The remaining notes are on the crystal's structure and ground state.", "In a crystal of molecules, the gap in r²SCAN+rVV10 was typically 35 to 45% narrower than by G₀W₀ in our tests."], "caution": "Some of these results are doubtful; see the notes after them.", "structure": {"origin_choice": 2, "cell": {"a": 10.748, "c": 7.858}, "sites": [["C", "16f", 0.0888, 0.1476, 0.9937], ["H", "16f", 0.0272, 0.1021, 0.9026], ["H", "16f", 0.0483, 0.4086, 0.3248], ["H", "16f", 0.091, 0.3685, 0.6612], ["H", "16f", 0.1339, 0.0784, 0.0744], ["H", "16f", 0.1577, 0.4917, 0.596], ["P", "4a", 0, 0.25, 0.125], ["O", "16f", 0.1424, 0.4399, 0.6969], ["F", "4b", 0, 0.25, 0.625]], "relaxed_in": "r²SCAN+rVV10", "starting_structure": "a measured one from the Crystallography Open Database"}, "values": {"filled_shells": {"C 2p": {"electrons_per_atom": 3.5, "centre_eV": -3.39, "lower_mark_eV": -5.3, "upper_mark_eV": -1.8}, "H 1s": {"electrons_per_atom": 0.6, "centre_eV": -5.08, "lower_mark_eV": -11.3, "upper_mark_eV": -2.3}, "P 3p": {"electrons_per_atom": 2.5, "centre_eV": -5.26, "lower_mark_eV": -11.5, "upper_mark_eV": -1.8}, "O 2p": {"electrons_per_atom": 5.1, "centre_eV": -2.2, "lower_mark_eV": -6.2, "upper_mark_eV": 0.0}, "F 2p": {"electrons_per_atom": 5.7, "centre_eV": -1.01, "lower_mark_eV": -3.4, "upper_mark_eV": -0.6}}, "shares_within_0.3_eV_of_the_valence_band_top_percent": {"O 2p": 92, "C 2p": 3, "F 2p": 3, "the rest": 1}, "shares_within_0.3_eV_of_the_conduction_band_bottom_percent": {"H 1s": 56, "O 2p": 2, "C 2p": 1, "the rest": 41}, "shares_of_the_highest_filled_state_percent": {"O 2p": 94, "C 2p": 2, "F 2p": 2, "the rest": 1}, "shares_of_the_lowest_empty_state_percent": {"H 1s": 57, "O 2p": 1, "C 2p": 1, "the rest": 42}}, "ground_state": {"method": "r²SCAN+rVV10", "program": "our DFT code", "energy_above_hull_meV_per_atom": 52, "magnetic_order": "none"}, "notes_on_the_results": {"notes": ["What a shell has below the lowest energy that is counted, as in the 2s bands of N, O and F, is left out, so its count can be short. That limit may run through a band here, so the marks and centres of H 1s and P 3p may depend on it.", "The rest of the states lies in shells that aren't named, such as most elements' outer s, or in no orbital, as between the atoms. At the conduction-band bottom it is so large that the named shells are a poor description.", "The remaining notes are on the crystal's structure and ground state.", "Its volume ends 9% smaller than in the measured structure from which it began. The calculation leaves out thermal and zero-point expansion."]}, "run_times": {"this_property": ["Our DFT code, r²SCAN+rVV10 single point with density of states (60 atoms, 4×4×4 k-mesh, 9×9×9 k-mesh for the density of states): 61 s on 16 vCPUs (AMD EPYC)."]}}